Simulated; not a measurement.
{"material": "NbC on GaN(0001)", "family": "contacts to nitride semiconductors", "design": {"semiconductor": "GaN", "face": "(0001)", "contact": "NbC"}, "name": "NbC on GaN(0001)", "semiconductor": "GaN", "semiconductor_face": "(0001)", "contact": "NbC", "contact_structure": "rock salt", "contact_space_group": "Fm-3m", "spin": "none, so any magnetic order is left out", "terminating_element": null, "segregated_element": null, "method": "Periodic cells of alternating semiconductor and contact, each with two interfaces and its own orientation of the contact, which takes the strain. The learned potential PET-MAD chose each cell's endings and arrangement. Our DFT code then relaxed all but the semiconductor's middle in r²SCAN (PAW, 480 eV). A barrier joins r²SCAN's Fermi level to the bulk's HSE06 band edges through the electrostatic potential in that middle, with spin–orbit coupling in the valence edge. It is the named face's, and the interface energy is the mean of that face's and the opposite one's. The interface energy is against the bulk semiconductor and the strained contact, whose strain energy is the learned potential's, at the chemical potentials given, which are in the middle of any range that is left free, and against the pure element for any added atoms. That with no reservoir has each cell at the potentials that favour it least, of those that the two crystals allow. A relaxation has settled once its forces are under 0.12 eV/Å and the next step promises under 0.03 eV, or once they are under 0.35 eV/Å and two steps have gained under 0.03 eV.", "check_against_measurements": {"summary": "This method failed its comparison with measurements on such contacts. Against published electron barriers of 13 contacts on GaN and AlN, it was 1.16 eV off (root mean square), though studies of n-type and p-type layers differ by more than that among themselves. Within one study, the difference between two contacts was 1.00 eV off, which is worse than the 0.42 eV of predicting none. AlGaN₂, BN, most compounds and interface energies are unchecked. That comparison came before the search was made to favour stoichiometric faces, and a rerun of most of its cases was still worse than predicting none. The calculated gaps of GaN and AlN are 3.15 and 5.61 eV, against a measured 3.43 (Liu et al., MRS Proceedings) and 6.02 (Physical Review B 82, 075208, 2010). So these values are this method's, and aren't known to be a real contact's.", "properties": {}}, "notes": ["on this polar face the barrier is rough, as the potential's slope in the semiconductor's middle is followed in a straight line to the face", "every interface is clean and at 0 K; the search lets the outer 3 to 4 Å of each crystal mix, which for a reactive metal can take up most or all of the contact, as that may be only 11 Å thick", "the search is short and can miss the lowest arrangement, and the barriers have no image lowering or band bending", "the k-mesh is shifted to leave out the zone's centre, so states at a band's very edge aren't sampled; a negative barrier means that the Fermi level lies in the band, and its size is rough", "VASP supplied the band edges' small steps from the k-mesh to the true extrema, and the spin–orbit shift", "in choosing the cells, any more or less N than a stoichiometric face has was priced at whichever end of the semiconductor's range of chemical potentials favours it least", "the search could add or remove outer atoms, so the element that meets the contact needn't be the one that usually ends this face"], "caution": "Some of these results are doubtful; see the notes after them.", "electron_barrier_eV": 1.32, "hole_barrier_eV": 1.83, "hse06_band_gap_eV": 3.15, "interface_energy_J_per_m2": -0.12, "interface_energy_with_no_reservoir_J_per_m2": 1.1, "values_are": "means over the cells", "cells_without_a_result": 0, "barrier_standard_error_eV": 0.27, "barrier_standard_error_is": "from the 0.27 eV by which such a contact's cells usually scatter", "chemical_potentials_against_the_elements_eV": {"Ga": -0.65, "N": -0.65, "Nb": -0.69, "C": -0.69}, "cells": [{"contact_face": "(111)", "contact_strains_percent": [0.6, 0.6], "area_angstrom2": 26.4, "formula": "C15Ga24N27Nb18", "electron_barrier_eV": 1.32, "hole_barrier_eV": 1.83, "interface_energy_J_per_m2": -0.12, "rough_electron_barrier_at_the_opposite_face_eV": 0.94, "k_mesh": [6, 6, 1], "largest_force_eV_per_angstrom": 0.059, "relaxation_settled": true, "thickest_mixed_layer_angstrom": 0.0, "contact_atoms": 33, "contact_atoms_over_3.6_angstrom_from_the_semiconductors": 24, "structure_from_the_learned_potential": {"lattice_angstrom": [[0.0, 5.523, 0.0], [-4.783, -2.761, 0.0], [-0.02, -1.844, 36.734]], "species": ["Nb", "Nb", "Nb", "C", "C", "C", "Nb", "Nb", "Nb", "N", "N", "N", "Ga", "Ga", "Ga", "N", "N", "N", "Ga", "Ga", "Ga", "N", "N", "N", "Ga", "Ga", "Ga", "N", "N", "N", "Ga", "Ga", "Ga", "N", "N", "N", "Ga", "Ga", "Ga", "N", "N", "N", "Ga", "Ga", "Ga", "N", "N", "N", "Ga", "Ga", "Ga", "N", "N", "N", "Ga", "Ga", "Ga", "N", "N", "N", "Nb", "Nb", "Nb", "C", "C", "C", "Nb", "Nb", "Nb", "C", "C", "C", "Nb", "Nb", "Nb", "C", "C", "C", "Nb", "Nb", "Nb", "C", "C", "C"], "cartesian_positions_angstrom": [[-3.176, 1.836, -15.275], [-1.581, 4.598, -15.274], [-4.77, -0.925, -15.274], [-1.583, 0.916, -13.886], [-3.177, 3.678, -13.886], [-4.772, 0.916, -13.886], [-4.771, 2.757, -12.79], [-3.177, -0.004, -12.79], [-1.583, 2.758, -12.79], [-4.776, 2.761, -10.694], [-1.588, 2.761, -10.694], [-3.182, 0.0, -10.694], [-1.588, 4.602, -10.042], [-3.183, 1.84, -10.042], [-4.777, -0.921, -10.042], [-1.591, 4.603, -8.107], [-3.185, 1.842, -8.107], [-4.779, -0.919, -8.107], [-4.78, -2.76, -7.452], [-3.185, 0.002, -7.452], [-1.591, 2.763, -7.452], [-3.187, 0.0, -5.512], [0.002, 0.0, -5.512], [-1.593, 2.762, -5.512], [0.002, 1.842, -4.862], [-1.592, -0.919, -4.862], [-3.186, 1.842, -4.862], [0.0, 1.841, -2.917], [-1.594, -0.92, -2.917], [-3.188, 1.841, -2.917], [-3.188, 0.0, -2.277], [0.0, 0.0, -2.277], [-1.594, 2.761, -2.277], [-3.188, 0.0, -0.32], [0.0, 0.0, -0.32], [-1.594, 2.761, -0.32], [0.0, 1.841, 0.32], [-1.594, -0.92, 0.32], [-3.188, 1.841, 0.32], [0.0, 1.841, 2.277], [-1.594, -0.92, 2.277], [-3.188, 1.841, 2.277], [-3.188, 0.0, 2.917], [0.0, 0.0, 2.917], [-1.594, 2.761, 2.917], [-3.19, -0.001, 4.877], [-0.002, -0.001, 4.877], [-1.596, 2.76, 4.877], [-0.001, 1.84, 5.505], [-1.595, -0.921, 5.505], [-3.19, 1.84, 5.505], [-3.191, 1.839, 7.465], [-0.003, 1.839, 7.465], [-1.597, -0.922, 7.465], [-0.003, -0.001, 8.085], [-1.597, 2.76, 8.085], [-3.191, -0.002, 8.085], [-0.002, 5.518, 10.029], [-1.596, 2.756, 10.029], [-3.192, -0.005, 10.029], [-4.785, -0.918, 11.119], [-3.192, 1.843, 11.121], [-1.597, -0.92, 11.123], [-0.005, 3.676, 12.401], [-3.193, 3.676, 12.401], [-1.599, 0.915, 12.401], [-3.195, -0.008, 13.661], [-0.006, 5.516, 13.661], [-1.601, 2.753, 13.661], [-3.194, 1.834, 14.986], [-0.006, 1.834, 14.986], [-1.6, 4.595, 14.986], [-1.601, 0.918, 16.266], [-3.195, -1.843, 16.266], [-0.007, 3.679, 16.266], [-0.006, 5.515, 17.572], [-1.6, 2.754, 17.572], [-3.195, -0.007, 17.572], [-3.197, 1.837, 18.872], [-0.008, 1.837, 18.871], [-1.602, -0.924, 18.872], [-1.601, 0.912, 20.162], [-3.195, 3.674, 20.162], [-0.007, 3.674, 20.162]]}, "structure_relaxed_in_r2scan": {"lattice_angstrom": [[0.0, 5.523, 0.0], [-4.783, -2.761, 0.0], [0.008, -1.85, 36.727]], "species": ["Nb", "Nb", "Nb", "C", "C", "C", "Nb", "Nb", "Nb", "N", "N", "N", "Ga", "Ga", "Ga", "N", "N", "N", "Ga", "Ga", "Ga", "N", "N", "N", "Ga", "Ga", "Ga", "N", "N", "N", "Ga", "Ga", "Ga", "N", "N", "N", "Ga", "Ga", "Ga", "N", "N", "N", "Ga", "Ga", "Ga", "N", "N", "N", "Ga", "Ga", "Ga", "N", "N", "N", "Ga", "Ga", "Ga", "N", "N", "N", "Nb", "Nb", "Nb", "C", "C", "C", "Nb", "Nb", "Nb", "C", "C", "C", "Nb", "Nb", "Nb", "C", "C", "C", "Nb", "Nb", "Nb", "C", "C", "C"], "cartesian_positions_angstrom": [[-3.184, 1.84, -15.279], [-1.59, 4.602, -15.279], [-4.778, -0.921, -15.279], [-1.592, 0.92, -13.936], [-3.186, 3.682, -13.936], [-4.78, 0.92, -13.936], [-4.778, 2.76, -12.815], [-3.184, -0.001, -12.815], [-1.59, 2.76, -12.815], [-4.781, 2.761, -10.686], [-1.593, 2.761, -10.686], [-3.187, -0.0, -10.686], [-1.592, 4.602, -10.056], [-3.186, 1.84, -10.056], [-4.781, -0.921, -10.056], [-1.592, 4.601, -8.097], [-3.187, 1.84, -8.097], [-4.781, -0.921, -8.097], [-4.781, -2.762, -7.46], [-3.187, -0.001, -7.46], [-1.592, 2.76, -7.46], [-3.187, -0.0, -5.509], [0.001, -0.001, -5.509], [-1.593, 2.761, -5.509], [0.001, 1.84, -4.868], [-1.593, -0.921, -4.868], [-3.188, 1.84, -4.868], [0.0, 1.841, -2.917], [-1.594, -0.92, -2.917], [-3.188, 1.841, -2.917], [-3.188, 0.0, -2.277], [0.0, 0.0, -2.277], [-1.594, 2.761, -2.277], [-3.188, 0.0, -0.32], [0.0, 0.0, -0.32], [-1.594, 2.761, -0.32], [0.0, 1.841, 0.32], [-1.594, -0.92, 0.32], [-3.188, 1.841, 0.32], [0.0, 1.841, 2.277], [-1.594, -0.92, 2.277], [-3.188, 1.841, 2.277], [-3.188, 0.0, 2.917], [0.0, 0.0, 2.917], [-1.594, 2.761, 2.917], [-3.191, 0.0, 4.868], [-0.003, 0.0, 4.868], [-1.597, 2.762, 4.868], [-0.003, 1.841, 5.506], [-1.597, -0.92, 5.506], [-3.191, 1.841, 5.506], [-3.193, 1.842, 7.458], [-0.005, 1.842, 7.458], [-1.599, -0.92, 7.458], [-0.005, 0.001, 8.097], [-1.599, 2.762, 8.097], [-3.193, 0.001, 8.096], [-0.003, 5.521, 10.029], [-1.598, 2.759, 10.029], [-3.192, -0.002, 10.029], [-4.774, -0.925, 11.14], [-3.18, 1.836, 11.141], [-1.586, -0.926, 11.142], [0.002, 3.677, 12.403], [-3.187, 3.677, 12.403], [-1.592, 0.916, 12.403], [-3.19, -0.005, 13.671], [-0.001, 5.517, 13.671], [-1.595, 2.756, 13.671], [-3.184, 1.834, 14.993], [0.004, 1.835, 14.993], [-1.59, 4.596, 14.993], [-1.593, 0.918, 16.283], [-3.187, -1.844, 16.283], [0.001, 3.679, 16.283], [0.005, 5.516, 17.577], [-1.59, 2.754, 17.577], [-3.184, -0.007, 17.577], [-3.184, 1.833, 18.845], [0.004, 1.833, 18.845], [-1.59, -0.928, 18.845], [-1.586, 0.912, 20.148], [-3.18, 3.673, 20.148], [0.008, 3.673, 20.148]]}}], "notes_on_the_results": {"notes": ["in cell 1 the two interfaces together hold much more N than the semiconductor's formula gives, as the search could add and remove atoms; a real contact with less N to draw on could have another barrier", "a negative interface energy may mean that the two crystals gain by reacting, or may come from where a free chemical potential was put in its range. The barrier is that of the arrangements found, and another search could give a different one", "the search could add or remove atoms at the chemical potentials given, as if from a reservoir, and the interface energy includes what that gained; had the two crystals been their only source, with pure elements left over, the same cells would give 1.10 J/m², or less if those elements reacted in turn"]}, "run_times": ["structure search with the learned potential PET-MAD, 2 runs (84 to 196 atoms): 486 to 969 s each on 16 vCPUs (AMD EPYC).", "r²SCAN relaxation in our DFT code (84 atoms): 474 s on 16 vCPUs (Intel Xeon).", "r²SCAN single point in our DFT code (84 atoms): 200 s on 16 vCPUs (AMD EPYC)."]}